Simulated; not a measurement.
{"formula": "Hf3Mn3Ge2Si", "space_group": "P-62m", "property": "relaxed structure and formation energy", "method": {"name": "r²SCAN", "program": "dft", "known_error": "On magnetic metals in our tests, it missed measured formation enthalpies by 0.08 eV per atom and volumes by 2% on average. Its competing phases and elements may have used any of our builds. Put on one zero, their energies agreed within 0.13 meV per atom in nine of ten, but about one magnetic run in fifty ended in another state."}, "notes": ["A learned potential took the relaxation's first steps, and DFT finished it. No distortion of lower symmetry was looked for, except any that an order of spins or orbitals brings, so the crystal may be unstable against one.", "The values with spin–orbit coupling rest on a further run, with no atom moved and the spins started along c. All the others leave it out.", "The hull is built from a list of measured and predicted phases of these elements, in the same method. Most of those were relaxed by a learned potential and then loosely by DFT, which in a few left the potential's cell as it was.", "In our tests the cohesive energies of 22 transition metals missed by 0.4 eV per atom on average, and a compound carries its elements' errors in proportion.", "The states at the Fermi level are averaged over about 0.1 eV.", "Our list of phases has no other structure of this formula, so none was compared.", "r²SCAN can give a metal moments that are too large, or that the real one lacks, and can choose the wrong order.", "r²SCAN's large moments on Mn made several metals' volumes over 5% too large in our tests."], "values": {"formation_energy_eV_per_atom": -0.676, "energy_above_hull_meV_per_atom": 0, "cohesive_energy_eV_per_atom": 5.25, "band_gap_eV": 0.0, "states_at_fermi_level_per_eV_per_atom": 0.36, "unenhanced_sommerfeld_coefficient_mJ_per_K2_per_mol_of_atoms": 0.84, "density_g_per_cm3": 9.96, "volume_Å3_per_atom": 16.19, "magnetic_order": "ferromagnetic", "kind_of_order_is_decided_in_this_method": true, "net_moment_μB_per_formula_unit": 8.11, "formation_energy_with_spin_orbit_eV_per_atom": -0.676, "band_gap_with_spin_orbit_eV": 0.0, "states_at_fermi_level_with_spin_orbit_per_eV_per_atom": 0.37, "dimensions_of_bonding": 3, "is_polar": false, "nearest_neighbours_Å": {"Mn–Si": 2.47, "Mn–Ge": 2.6, "Hf–Si": 2.74}, "neighbours": {"Hf": "1 Si at 2.74 Å, 4 Ge at 2.76 Å, 6 Mn (2 at 3.01 and 4 at 3.04 Å) and 4 Hf at 3.50 Å", "Mn": "2 Si at 2.47 Å, 2 Ge at 2.60 Å, 2 Mn at 2.76 Å and 6 Hf (2 at 3.01 and 4 at 3.04 Å)", "Ge": "3 Mn at 2.60 Å and 6 Hf at 2.76 Å", "Si": "6 Mn at 2.47 Å and 3 Hf at 2.74 Å"}, "shortest_distances_of_other_pairs_Å": {"Ge–Ge": 3.76, "Si–Si": 3.76}, "lowest_mixture_of_other_formulas": [{"formula": "HfMnGe", "space_group": "P-62m", "share_of_atoms": 0.667, "formation_energy_eV_per_atom": -0.632, "structure_is_from": "the Materials Project"}, {"formula": "HfMnSi", "space_group": "Pnma", "share_of_atoms": 0.333, "formation_energy_eV_per_atom": -0.723, "structure_is_from": "the Materials Project"}], "energy_above_that_mixture_meV_per_atom": -13}, "structure": {"cell": {"a": 6.687, "c": 3.762}, "sites": [["Hf", "3f", 0.41, 0, 0], ["Mn", "3g", 0.7613, 0, 0.5], ["Ge", "2d", "1/3", "2/3", 0.5], ["Si", "1a", 0, 0, 0]], "relaxed_in": "r²SCAN", "before_relaxation": {"source": "a guess, made by putting other elements into another crystal's structure, and relaxing or resizing it with learned potentials", "space_group": "P-62m", "cell": {"a": 6.706, "c": 3.74}, "sites": [["Hf", "3f", 0.409, 0, 0], ["Mn", "3g", 0.7583, 0, 0.5], ["Ge", "2d", "1/3", "2/3", 0.5], ["Si", "1a", 0, 0, 0]]}}, "notes_on_the_results": {"notes": ["The formation energy is relative to hcp Hf, antiferromagnetic δ-Mn (lower in r²SCAN than its usual form), diamond Ge and diamond Si.", "The relaxed crystal is itself among the listed phases, one built by analogy with a form of Ti₃Mn₃Ge₂Si."]}, "run_times": {"relaxation_and_ground_state": ["The learned potential PET-OMat, first guess at the structure, which DFT may not use (9 atoms): 13 s on 4 vCPUs (AMD EPYC).", "r²SCAN single point, 5 runs (9 atoms, spin-polarised): from 15 s (96 k-points) to 52 s (832 k-points) on 4 vCPUs (AMD EPYC), summing to 2.9 min.", "r²SCAN single point, 9 runs (spin-polarised): from 21 s (18 atoms, 6×6×6 k-mesh, light settings) to 46 s (18 atoms, 216 k-points, light settings) on 16 vCPUs (AMD EPYC), summing to 5.0 min.", "r²SCAN relaxation, 3 runs (spin-polarised): from 15 s (9 atoms, 360 k-points, 6 steps) to 77 s (18 atoms, 144 k-points, 6 steps) on 16 vCPUs (AMD EPYC), summing to 2.2 min.", "r²SCAN single point with band energies (9 atoms, 832 k-points, bands at 148 k-points, spin-polarised): 25 s on 16 vCPUs (AMD EPYC).", "r²SCAN single point with density of states (9 atoms, 200 k-points, 1,600-point k-mesh for the density of states, spin-polarised): 17 s on 16 vCPUs (AMD EPYC).", "r²SCAN+SOC single point with density of states (9 atoms, 200 k-points, 1,600-point k-mesh for the density of states): 46 s on 16 vCPUs (AMD EPYC).", "Together these used 2.5 vCPU-hours."]}}